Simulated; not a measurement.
{"formula": "Hf12ZrN7", "space_group": "R-3", "property": "electric field gradients and quadrupole couplings", "method": {"name": "r²SCAN", "program": "dft", "known_error": "In our tests on 74 crystals, 83 quadrupole couplings of various elements lay typically 10% from the measured ones, and within 25% four times in five, though small ones can be far off."}, "notes": ["The gradients are for atoms at rest. Vzz is the tensor's principal value of largest size. A coupling is the size of eQVzz/h, for the isotope's tabulated quadrupole moment Q (Stone, IAEA, INDC(NDS)-0833, 2021). A site's number counts its element's sites in the structure's order.", "Spin–orbit coupling is left out, which can move the gradients at and beside Hf. In our tests it moved some heavy elements' by next to nothing, and Bi's in Bi₂Se₃ by over half."], "caution": "Some of these results are doubtful; see the notes after them.", "structure": {"cell": {"a": 11.523, "c": 7.895}, "sites": [["Hf", "18f", 0.0265, 0.4379, 0.6624], ["Hf", "18f", 0.0532, 0.8782, 0.3307], ["Zr", "3a", 0, 0, 0], ["N", "3b", 0, 0, 0.5], ["N", "18f", 0.0522, 0.872, 0.8316]], "relaxed_in": "r²SCAN", "starting_structure": "a calculated one from the Alexandria database"}, "values": {"sites": {"Hf1": {"Vzz_1e21_V_per_m2": 11.3, "asymmetry": 0.76, "isotope": "177Hf", "quadrupole_coupling_size_MHz": 917, "highest_NQR_line_MHz": 184}, "Hf2": {"Vzz_1e21_V_per_m2": -10.3, "asymmetry": 0.88, "isotope": "177Hf", "quadrupole_coupling_size_MHz": 837, "highest_NQR_line_MHz": 164}, "Zr": {"Vzz_1e21_V_per_m2": 0.31, "asymmetry": 0.0, "isotope": "91Zr", "quadrupole_coupling_size_MHz": 1.31, "highest_NQR_line_MHz": 0.393}, "N1": {"Vzz_1e21_V_per_m2": -0.39, "asymmetry": 0.0, "Vzz_axis": "along c", "isotope": "14N", "quadrupole_coupling_size_MHz": 0.191, "highest_NQR_line_MHz": 0.143}, "N2": {"Vzz_1e21_V_per_m2": 0.38, "asymmetry": 0.54, "Vzz_axis": "at 86° to its shortest bond (to Hf)", "isotope": "14N", "quadrupole_coupling_size_MHz": 0.19, "highest_NQR_line_MHz": 0.168}}}, "ground_state": {"method": "r²SCAN", "program": "dft", "energy_above_hull_meV_per_atom": 94, "magnetic_order": "none"}, "notes_on_the_results": {"notes": ["By Löwdin's projections, N1's p orbital along the axis of Vzz holds 1.41 electrons, and the two across it 1.38 each on average; N2's p orbital along the axis of Vzz holds 1.39 electrons, and the two across it 1.40 each on average. These counts move charge from anions to cations, so they compare only between sites with like neighbours, and to about 0.03 electron. In our tests an imbalance of under 0.2 electron followed the gradient poorly.", "At Hf1, Hf2 and Zr, a coarser mesh of k-points may change the gradient by up to a quarter, or by 0.04 × 10²¹ V/m² where it is small.", "Where the asymmetry is near 1, Vzz's sign and axis say little."]}, "run_times": {"this_property": ["r²SCAN single point with electric field gradients, 2 runs (20 atoms): 35 s (7×7×7 k-mesh) and 59 s (9×9×9 k-mesh) on 16 vCPUs (Intel Xeon).", "r²SCAN single point (20 atoms, 7×7×7 k-mesh): 52 s on 16 vCPUs (Intel Xeon).", "Together these used 39 vCPU-minutes."]}}